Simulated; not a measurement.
{"formula": "Li3AlN2", "space_group": "Ia-3", "property": "point defect", "of": {"defect": "interstitial N"}, "method": {"name": "DD-RSH-CAM supercell at one k-point, with the atoms held where r²SCAN left them after a search in PBEsol, and corrected for its size", "program": "VASP 6.6.1, with our DFT code for the band gap and the permittivities, and pydefect 0.10.1 for the correction"}, "notes": ["Each charge's spin was chosen at a k-point that splits degenerate levels, and in PBEsol unless another came close there, so a higher one may be the true one. Only its likeliest places were calculated, so a lower one may have been missed. Only the nearest neighbours are listed, so longer bonds may be left out.", "The remaining notes are on the crystal's structure and ground state.", "The gap in r²SCAN is typically 20 to 30% too narrow, by our tests."], "caution": "Some of these results are doubtful; see the notes after them.", "structure": {"cell": {"a": 9.425}, "sites": [["Li", "48e", 0.1112, 0.1515, 0.3757], ["Al", "16c", 0.1154, 0.1154, 0.1154], ["N", "8a", 0, 0, 0], ["N", "24d", 0.217, 0, 0.25]], "relaxed_in": "r²SCAN", "starting_structure": "a measured one from the Crystallography Open Database"}, "values": {"host_band_gap_eV": 5.16, "stable_charges": [2, 1, 0, -1, -3], "transition_levels": [{"charges": "+2/+1", "above_valence_band_eV": 0.82, "below_conduction_band_eV": 4.34}, {"charges": "+1/0", "above_valence_band_eV": 2.22, "below_conduction_band_eV": 2.94}, {"charges": "0/-1", "above_valence_band_eV": 3.43, "below_conduction_band_eV": 1.73}, {"charges": "-1/-3", "above_valence_band_eV": 5.12, "below_conduction_band_eV": 0.04}]}, "ground_state": {"method": "r²SCAN", "program": "our DFT code", "energy_above_hull_meV_per_atom": 0, "magnetic_order": "none"}, "notes_on_the_results": {"notes": ["Charges from +3 to −3 were calculated, in a supercell of 96 atoms whose images lie 9.4 Å apart. There, at one mean-value k-point, away from Γ, VASP relaxed 27 defect structures with PBEsol, and then, with r²SCAN, the best at each charge that the defect held. A relaxation stops, often at its first step in the second functional, once it is predicted to gain under 4 meV more in the first or 8 meV in the second, and that gain is counted. One that runs out of steps may have up to 50 meV left. The size correction (after Kumagai and Oba) uses a static permittivity of 9.0.", "VASP then ran DD-RSH-CAM on eight of the defect's structures and on the perfect cell, with the atoms held. Those are the states that were stable in r²SCAN or might become so, and the hybrid hasn't tested any other charge. The valence-band top is the perfect cell's highest level, moved by r²SCAN's step from its k-point to the true top, and the gap of 5.2 eV is DD-RSH-CAM's by our DFT code. DD-RSH-CAM's share of exact exchange falls from 100% at short range to 24% at long range, which is the inverse of the crystal's electronic permittivity, and is half way between at 0.4 Å.", "As the Fermi level rises through the gap, the defect's charge goes from +2 to +1, then 0, then −1, then −3. (+2/+1) lies 0.82 eV above the valence-band top and 4.34 eV below the conduction-band bottom. (+1/0) lies 2.22 eV above the valence-band top and 2.94 eV below the conduction-band bottom. (0/−1) lies 3.43 eV above the valence-band top and 1.73 eV below the conduction-band bottom. (−1/−3) lies 5.12 eV above the valence-band top and 0.04 eV below the conduction-band bottom. It takes more than one electron at once (negative U), and there the charge −2 lies 0.64 eV higher.", "Counting from the valence-band top, the study from r²SCAN's energies, in HSE06's gap of 4.1 eV, has (+2/+1) at 0.64 eV; (+1/0) unsettled at 1.58 eV; (0/−1) at 2.80 eV. That puts (+2/+1) 3.51 eV and (0/−1) 1.35 eV below HSE06's conduction-band bottom. That study's energy at a charge of 0 isn't plain r²SCAN's, whose self-interaction tends to spread a carrier. The trapped hole's energy is taken from its orbital, as calculated in the same structure without that carrier.", "At a charge of −3, it has 6 Li at 1.83 to 2.03 Å and 2 Al at 1.88 Å, and 4 Li atoms have moved 0.7 to 0.8 Å off their sites. At a charge of −1, it has 1 N at 1.46 Å and 1 Li at 1.78 Å, and one N atom has moved 0.7 Å away from it. At a charge of 0, with one unpaired electron and 84% of the atoms' spin on two N, it has 1 N at 1.37 Å. At a charge of +1, with two unpaired electrons and 80% of the atoms' spin on two N, it has 1 N at 1.29 Å. At a charge of +2, with one unpaired electron and 79% of the atoms' spin on two N, it has 1 N at 1.21 Å.", "At a charge of +2, DD-RSH-CAM leaves a force of 2.3 eV/Å, net of any in the perfect cell, on an atom, so that state might gain up to some tenths of an eV by relaxing. With self-interaction taken out, the study in r²SCAN traps a hole 2.80 eV from the valence-band top, at a charge of 0. Methods can differ by half an eV or more on such a carrier, even on one structure.", "That near the conduction-band bottom, and at so high a charge, (−1/−3) may not lie in the gap at all, given the error of the correction for the cell's size.", "In r²SCAN another spin lay about as low at a charge of +1. The hybrid wasn't run with that spin, so such a charge may be more stable than it seems here."], "on_the_method": {"known_error": "This sort of defect wasn't checked systematically, but donors' levels deeper than 0.1 eV were 0.4 eV from measured ones on average, and anion vacancies' 0.2 eV."}}, "run_times": {"this_property": ["Our DFT code, r²SCAN DFPT permittivity and Born charges with their ground state (48 atoms, 3×3×3 k-mesh, further k-points of its own for the field's response): 13 s on 16 vCPUs (AMD EPYC).", "Our DFT code, RPA@r²SCAN dielectric matrix at one q-point with its ground state (48 atoms, 1 k-point, 1,747 empty bands, 150 eV screening cutoff): 43 s on 16 vCPUs (Intel Xeon).", "Our DFT code, DD-RSH-CAM single point (48 atoms, 3×3×3 k-mesh): 57 s on 16 vCPUs (Intel Xeon).", "Our DFT code, DD-RSH-CAM's screened stand-in single point with band energies (48 atoms, 3×3×3 k-mesh, bands at 2 k-points): 84 s on 16 vCPUs (Intel Xeon).", "Our DFT code, r²SCAN single point (48 atoms, 3×3×3 k-mesh): 11 s on 4 vCPUs (Intel Xeon Platinum 8488C).", "Our DFT code, HSE06 single point with band energies (48 atoms, 3×3×3 k-mesh, bands at 2 k-points): 88 s on 16 vCPUs (Intel Xeon).", "Our DFT code, r²SCAN single point with band energies (48 atoms, 4×4×4 k-mesh, bands at 4 k-points): 7 s on 16 vCPUs (Intel Xeon).", "Our DFT code, r²SCAN DFPT Γ-point phonons, permittivity and Born charges with their ground state (48 atoms, 3×3×3 k-mesh, further k-points of its own for the field's response): 2.5 min on 4 vCPUs (Intel Xeon 6975P-C).", "pydefect, finite-size charge corrections, 43 runs: 2 to 3 s each on 4 vCPUs (AMD EPYC), summing to 89 s.", "Its runs, timed or not, include those on the perfect crystal, and the semilocal search for the defect's structures."]}}